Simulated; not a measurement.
{"formula": "As2Se2S", "space_group": "R3m", "property": "second-order optical susceptibility", "method": {"name": "r²SCAN perturbation theory to third order, for the electrons at low frequency with the ions held, on the structure from r²SCAN+rVV10", "program": "The DFT code, with our own scripts for the figures over directions", "known_error": "In our tests on CdTe, ZnGeP₂, GaAs and ZnO, whose gaps in r²SCAN are under 1.5 eV, the largest entries were 1.2, 1.2, 1.35 and 3.2 times those measured with infrared light (ZnO's by Zu et al., arXiv:2304.14532), and a smaller entry was far rougher."}, "notes": ["The response has local fields but no excitons, and keeps r²SCAN's own gap, which is about 0.8 eV on its k-mesh, though a mesh can miss the band edges.", "d is half of χ⁽²⁾, in Voigt's notation with x along a and z along c. Symmetry, and Kleinman's at low frequency, gives the entries that aren't listed, and all change sign in the inverted crystal.", "A powder's d is Kurtz and Perry's root mean square over orientations, which ignores phase matching. The largest d is a size, without its sign."], "caution": "Some of these results are doubtful; see the notes after them.", "structure": {"cell": {"a": 3.719, "c": 27.732}, "sites": [["As", "3a", 0, 0, 0], ["As", "3a", 0, 0, 0.2053], ["Se", "3a", 0, 0, 0.3865], ["Se", "3a", 0, 0, 0.602], ["S", "3a", 0, 0, 0.8248]], "relaxed_in": "r²SCAN+rVV10", "starting_structure": "a calculated one from the Open Quantum Materials Database"}, "values": {"powder_d_pm_per_V": 267, "largest_d_with_pump_and_harmonic_polarised_alike_pm_per_V": 386, "light_polarised_for_that_d": "at θ = 67° from z and φ = −30° from x", "d_pm_per_V": {"d22": 290, "d31": 153, "d33": 140}, "refractive_indices_for_light_polarised": {"across c": 5.515, "along c": 3.592}, "miller_ratio_pm_per_V": 0.02}, "measured": ["Measured on As40S20Se40 (amorphous): refractive index 2.7 (at 1550 nm)."], "ground_state": {"method": "r²SCAN+rVV10", "program": "dft", "energy_above_hull_meV_per_atom": 79, "magnetic_order": "none"}, "notes_on_the_results": {"notes": ["Miller's ratio is the powder's d over the cube of the mean linear susceptibility. The run bounds its own numerical error at 2.92 pm/V in an entry of d.", "A vibration at Γ is imaginary, at 63i cm⁻¹, so in r²SCAN+rVV10 the crystal would distort, unless zero-point motion or heat holds it. The values are for the structure as it stands.", "The remaining notes are on the crystal's structure and ground state.", "Another structure of this formula, one from our own calculations in space group P1, lies 77 meV per atom below the crystal.", "At its size, the gap in r²SCAN+rVV10 is typically 20 to 40% too narrow, by our tests, and can be under half the real one."]}, "run_times": {"this_property": ["r²SCAN DFPT Raman tensors and χ⁽²⁾ with their ground state (5 atoms, 6×6×6 k-mesh, 18×18×18 k-mesh for the density and further k-points of its own for the field's response): 3.4 min on 16 vCPUs (AMD EPYC)."]}}